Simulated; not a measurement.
{"step": "N2* → 2 N*", "covered_by": "Si*, 18 in the cell, or 14.5 a nm²", "face": "tetragonal WSi₂(112)", "about": "Part of a network of reactions for the thermal atomic layer deposition of WSi2 on itself. The slab was cut from the crystal at rev-vdW-DF2's lattice (a = 3.226, c = 7.858 Å), and is 8.4 Å thick, with its lowest 57% of atoms held and Si outermost. In rev-vdW-DF2 it had the lowest surface energy of 19 endings of 9 low-index faces that aren't polar, each in its smallest cell, at chemical potentials midway between those of the film's equilibria with its two neighbouring solids. In rev-vdW-DF2's tests of this slab with Cl, CO and an adatom, a finer k-mesh than the energies' moved an energy of adsorption by up to 0.005 eV (0.3%), a wider cell (where the site was the same) by 0.04 eV (2.4%), and more held layers by 0.09 eV (5.5%), where the percentages are of those energies' mean size. Its outer atoms shift off their symmetric places, in patterns that lie within 0.02 eV a cell of one another. The film is taken to be this form of the crystal, though it may grow in another, or be amorphous.", "method": "Plane-wave PAW DFT in our DFT code. rev-vdW-DF2 made the structures and vibrations, from starts that learned potentials proposed, and r²SCAN+rVV10, optB88-vdW and RPBE are single points on those structures. optB88-vdW is close kin to rev-vdW-DF2, so their agreement shows little. RPBE has no dispersion, so it binds large fragments too weakly, to the slab and to each other. A star marks what is adsorbed. Energies are electronic, with no zero-point energy unless they say so. PET-MAD ran with D3 dispersion. The slab is W24Si60, with its lowest 48 atoms held, in a cell of 1.24 nm² by 25 Å, with a dipole correction. Its k-mesh is 2×2 shifted for structures and 3×3 for energies, which are extrapolated from a Gaussian smearing of 0.2 eV. Each energy had a search for lower electronic states. rev-vdW-DF2's also tested for a magnet, and the other methods have spin only where it found one. In a bond or a structure the slab's atoms are marked (s) and the layer's (l), and z is from the slab's highest atom under the layer alone. Atoms count as bonded within 1.22 times the sum of their covalent radii plus 0.1 Å, and hollows of different stacking aren't told apart. Wavenumbers are with the slab held still, so by the reduced mass the stretch of a bond to one of its atoms is too low, by up to about half where that atom is much the lighter. The layer is held still too, so the stretch of a heavy atom's bond to one of its light atoms can be several times too low. The layer serves as the surface. Its atoms stay near their places in the lowest arrangement found in which all touch the slab, and none of the slab's moves by over about 1.8 Å. Each energy is taken against that layer alone. Whatever the equation names is added to the whole layer. Whether such a layer would form, or last at a process's temperature, isn't tested here. Each reactant and product is at its lowest found, in a cell of its own with the whole layer.", "the_layer_alone_in_rev-vdW-DF2": {"copies_by_their_bonds": {"Si to 1 Si": 7, "Si to 2 Si and 1 W": 6, "Si to 2 Si": 2, "Si to 1 Si and 1 W": 1, "Si to 3 Si and 1 W": 1, "Si to 3 Si": 1}, "contacts_of_bonding_length_between_copies": {"Si–Si": 27}, "it_rebuilds_the_face": "It moves atoms of the slab by up to about 1.4 Å."}, "search": "The learned potential PET-MAD began 18 scans and 40 guesses with the bonds half made, and refined the lowest. Another search began from a low pose of N2* that DFT had relaxed. DFT tried only the lowest few paths, and a lower one may exist. Moves between sites are taken to be faster than the step.", "known_errors": ["Against 15 barriers of small molecules on Ru, Rh, Ir and NiAl, derived from measurements (three are those of functionals that match molecular beams, one of them RPBE), the mean absolute error was 0.41 eV (46% of the mean size) in rev-vdW-DF2, 0.50 (55%) in r²SCAN+rVV10, 0.35 (39%) in optB88-vdW and 0.16 (18%) in RPBE. On average rev-vdW-DF2 put the 7 from the gas 0.56 eV (77%) too low, the 5 splittings on the surface 0.29 eV (31%) too low and the 3 recombinations 0.28 eV (22%) too high. In rev-vdW-DF2, 29 differences between them of over 0.2 eV (0.87 on average) were 58% off, and 86% had the right sign. So rev-vdW-DF2 missed our pass mark (0.2 eV and 25%, with differences under 50% off and 85% right in sign). RPBE met it. Trends between faces are barely tested. No measured case had a halogen, a precursor or a large ligand, or was on Mo or a silicide.", "That check is of clean faces. Among spectators only two values were checked, water's binding among O on Ru and CO's barrier to burning among O on Rh (with 0.44 of a layer, against the measured 0.5), and the mean absolute error was 0.18 eV (20% of the mean size) in rev-vdW-DF2, 0.33 (37%) in r²SCAN+rVV10, 0.18 (21%) in optB88-vdW and 0.27 (30%) in RPBE. These are too few for a pass.", "A lower arrangement may exist. A fragment that is no step's reactant has seldom had such a start.", "Of 161 random states and tops on covered faces, a search twice as long from another seed found one lower by over 0.1 eV for 29 (18%), by 1.12 eV at most, and only a higher one for 25. It found one for 1 of the 2 that had none.", "In 14 random cases with no spin in the narrower cells, VASP's r²SCAN+rVV10 gave the saddles' heights over their two ends within 0.008 eV of this program's on average (1.0% of their mean size), and 0.04 eV at worst."], "outcome": "The top is a saddle that was converged on DFT's forces, with a negative curvature along its mode. DFT relaxations from its two sides gave the structures before and after it. Those could stop at 0.05 eV/Å, so either may be a shelf and no true minimum.", "top_above_the_reactants_eV": {"clean": {"rev-vdW-DF2": 1.03, "r²SCAN+rVV10": 1.02, "optB88-vdW": 1.06, "RPBE": 1.62}}, "top_above_the_free_molecule_eV": {"covered": {"rev-vdW-DF2": 0.68, "r²SCAN+rVV10": 0.45, "optB88-vdW": 0.57, "RPBE": 1.48, "range": "1.03 eV, 130% of their mean size (0.23 eV without RPBE)", "signs": "agree"}, "clean": {"rev-vdW-DF2": 0.9, "r²SCAN+rVV10": 0.89, "optB88-vdW": 0.89, "RPBE": 1.68}}, "top_above_the_products_eV": {"covered": {"rev-vdW-DF2": 4.13, "r²SCAN+rVV10": 4.36, "optB88-vdW": 4.05, "RPBE": 4.04, "range": "0.32 eV, 8% of their mean size (0.31 eV without RPBE)"}, "clean": {"rev-vdW-DF2": 2.85, "r²SCAN+rVV10": 2.96, "optB88-vdW": 2.91, "RPBE": 2.77}}, "reaction_energy_eV": {"covered": {"rev-vdW-DF2": -3.13, "r²SCAN+rVV10": -3.56, "optB88-vdW": -3.13, "RPBE": -2.4, "range": "1.16 eV, 38% of their mean size (0.43 eV without RPBE)", "signs": "agree"}, "clean": {"rev-vdW-DF2": -1.82, "r²SCAN+rVV10": -1.94, "optB88-vdW": -1.85, "RPBE": -1.14}}, "rise_of_the_top_from_the_clean_face_eV": {"rev-vdW-DF2": -0.22, "r²SCAN+rVV10": -0.44, "optB88-vdW": -0.32, "RPBE": -0.21, "range": "0.23 eV, 77% of their mean size (0.22 eV without RPBE)", "signs": "agree"}, "rates": {"about": "By transition-state theory, at kT/h over the highest in free energy of the top and the two sides, with no tunnelling, diffusion or count of equivalent paths. Where two fragments meet, a constant is per site, and is to be multiplied by both coverages. The adsorbate's atoms vibrate harmonically on a rigid slab, with imaginary modes and those under 50 cm⁻¹ raised to that, which understates the entropy of what is loosely bound. They leave out the layer's own vibrations and the entropy of its arrangements.", "°C": [200, 300, 400], "backward": {"rev-vdW-DF2_zero_point_change_to_the_top_eV": -0.05, "rev-vdW-DF2_prefactor_over_the_top_at_300_°C_per_s": "1.2e+13", "log10_rate_constant_per_s": {"rev-vdW-DF2": [-30.4, -22.8, -17.4], "r²SCAN+rVV10": [-32.9, -24.9, -19.2], "optB88-vdW": [-29.6, -22.1, -16.9], "RPBE": [-29.5, -22.0, -16.8], "range": [3.4, 2.9, 2.4], "range_without_RPBE": [3.3, 2.8, 2.3]}}, "from_the_gas": {"about": "Of an ideal gas that is trapped at every collision, and then either leaves or takes this step, on 15 sites a nm².", "collisions_per_site_and_s_at_10_Pa": [15000.0, 14000.0, 13000.0], "log10_chance_per_collision": {"rev-vdW-DF2": [-11.2, -9.8, -8.9], "r²SCAN+rVV10": [-8.7, -7.8, -7.2], "optB88-vdW": [-10.0, -8.8, -8.0], "RPBE": [-19.6, -16.8, -14.8], "range": [10.9, 9.0, 7.6], "range_without_RPBE": [2.5, 2.0, 1.7]}}}, "in_rev-vdW-DF2": {"apart": {"N2*": "no bond to the slab", "N*": "N to 3 Si"}, "along_the_path": {"before": {"eV_against_the_top_on_the_structures_mesh": -0.18, "parting_N1–N2_Å": 1.54, "bonded": "N to 2 Si (×2)"}, "top": {"eV_against_the_top_on_the_structures_mesh": 0.0, "parting_N1–N2_Å": 1.92, "bonded": "N to 2 Si (×2)"}, "after": {"eV_against_the_top_on_the_structures_mesh": -2.08, "parting_N1–N2_Å": 2.84, "bonded": "N to 4 Si; N to 2 Si"}}, "at_the_top": {"bonds_to_the_slab_Å": {"N1–Si(l)": [1.7, 1.75], "N2–Si(l)": [1.74, 1.77]}, "bader_charge_e": -3.15, "bader_charges_e": {"N1": -1.61, "N2": -1.54}, "work_function_eV": {"the_layer_alone": 4.77, "with_it": 4.84}, "wavenumbers_cm-1": "352i 241 403 449 695 806", "structure_Å": "N1 0.00 0.00 2.06; N2 -0.46 -1.74 2.73; Si(l) 1.26 0.16 0.93; Si(l) -1.58 -0.70 1.84; Si(l) 0.54 -2.88 1.87"}}, "doubts": ["Some of these results are doubtful; see the notes after them."], "notes_on_the_results": {"doubts": ["N2* moves distant atoms of the slab or the layer by up to 0.45 Å, so its energy may include a change of the face itself.", "In rev-vdW-DF2 3 of 5 starts of N2* didn't stay as they were. The lowest of those moved an atom of the surface by 1.7 Å, 0.30 eV above the given state.", "The clean face's top moves distant atoms of the slab by up to 0.53 Å, so its energy may include a change of the face itself."]}, "run_times": ["a search for a fragment's layers with the learned potential PET-MAD (113 atoms): 3,032 s on 16 vCPUs (AMD EPYC).", "anneals by molecular dynamics, and relaxations with a learned potential, and not DFT (102 atoms): 103 s on one shared H100.", "relaxations with a learned potential, and not DFT (102 atoms): 2 s on one shared H100.", "rev-vdW-DF2 relaxation of a slab in our DFT code, 5 runs (102 atoms): 54 to 123 s each on 16 vCPUs (AMD EPYC).", "rev-vdW-DF2 single point on a slab in our DFT code, with a search for lower electronic states, 3 runs (102 to 104 atoms): 84 to 496 s each on 16 vCPUs (AMD EPYC, Intel Xeon).", "a search for a fragment's poses with the learned potential PET-MAD (104 atoms): 304 s on 16 vCPUs (Intel Xeon).", "a search for a step's saddles with the learned potential PET-MAD, 2 runs (104 atoms): 1,969 to 2,710 s each on 16 vCPUs (AMD EPYC, Intel Xeon).", "rev-vdW-DF2 search for a saddle and its ends in our DFT code, with the learned potential PET-MAD choosing the steps, 2 runs (104 atoms): 1,520 to 1,605 s each on 16 vCPUs (Intel Xeon).", "r²SCAN+rVV10 single point on a slab in our DFT code, with a search for lower electronic states, 2 runs (102 to 104 atoms): 99 to 140 s each on 16 vCPUs (AMD EPYC).", "optB88-vdW single point on a slab in our DFT code, with a search for lower electronic states, 2 runs (102 to 104 atoms): 58 to 87 s each on 16 vCPUs (AMD EPYC, Intel Xeon).", "RPBE single point on a slab in our DFT code, with a search for lower electronic states, 2 runs (102 to 104 atoms): 34 to 48 s each on 16 vCPUs (AMD EPYC, Intel Xeon).", "rev-vdW-DF2 force constants of an adsorbate by finite differences in our DFT code (104 atoms): 146 s on 16 vCPUs (AMD EPYC)."]}